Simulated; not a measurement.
{"what": "The passage of one Cs atom through monolayer h-BN with a four-atom hole (one N and its three neighbours).", "series": ["Metals through monolayer h-BN with a four-atom hole (one N and its three neighbours) (the metal changes)", "Cs through openings in monolayer h-BN (the opening changes)"], "method": "Plane-wave PAW DFT in our DFT code, with a smooth cutoff about 510 eV, Gaussian smearing of 0.01 eV, a dipole correction and a search for lower electronic states at each minimum and top. Structures, and every value that names no other method, are from r²SCAN+rVV10 on Γ alone, at its own lattice constant. The values of HSE06+rVV10, rev-vdW-DF2, RPBE are single points at those structures, and not their own minima or saddles. HSE06's rVV10 has our DFT code's own fitted damping. RPBE has no dispersion. The periodic cell is neutral, with one guest, and the sheet free-standing, with no substrate, metal film or field. Energies are static, with no zero-point or thermal terms, and with collinear spin and no spin–orbit coupling.", "search": "The learned potential PET-MAD-S 1.6 proposed the structures: it dropped the atom on up to ten spots of each face (or of one, where they're alike) and put it at 16 random places in the sheet, all within 3.1 Å of the defect's middle, and relaxed 8 ways through, of which 2 had their minima relaxed in DFT. The minima and tops given here were then relaxed in r²SCAN+rVV10, with every atom free and the cell fixed, the tops by a climbing elastic band. The atom was also dropped into the widest channel in r²SCAN+rVV10 itself. The path is the lowest over all those hops, which may be joined through copies by symmetry. Hops that looked far lower than the highest weren't climbed. No path was tried on which the atom stays behind in place of one of the sheet's, so a lower route may exist.", "lab_check": "The barriers are unchecked, as we found no measured one for a metal's passage through a known opening. Against related measurements, mostly on supported sheets or bulk crystals, r²SCAN+rVV10 missed two of our marks. Taking a top under the free atom's energy plus 0.3 eV as passable, it gave 4 of 5 reported outcomes (3 of them inferred with DFT's help), but not the only one that was blocked, Au at bilayer silica. For K on graphene it gave a binding 46% (0.46 eV) stronger, and a height just over 7% lower, than those on graphite, against marks of 25% and 7%. It met our marks on 6 bond lengths in graphene's holes (1.2% off on average; 4 are EXAFS fits of N-doped carbon powders) and on adatoms' sites and magnetism (5 of 6 right, but not Co's site).", "known_errors": "The search can miss a lower path or minimum. A second one, with other random starts and twice the effort, moved 5 of 58 random cases' barriers by over 0.1 eV: one down by 0.4 eV (53%), and four up by 8 to 14%. Another learned potential led DFT to a barrier over 0.1 eV lower in 2 of 27 (by 4 to 5%), and to such a deeper minimum in 1 of 28 (by 7% of its binding). Cells about twice as large moved 10 barriers by 0.05 eV on average (1.5% of their mean, but 45% of the smallest), and their binding energies by up to 7%, though the cases that depend most on the k-mesh weren't among them. In 4 cases VASP, on the same structures, differed by up to 0.02 eV in the barrier (at most 8%) and up to 0.13 eV in the binding energy (29% of that one).", "definitions": "A minimum counts if the guest has pulled none of the sheet's atoms from its place and lies within 3.9 Å of the defect's axis, or else only where no other was found. A landing is the lowest such one that an atom dropped from that side relaxed into, which can lie within the sheet, or at which the proposed paths stopped at over 0.5 Å from the middle on that side, if the way from there has the same top. A barrier is the path's top over that landing, so it leaves out the energy to get away again afterwards. The binding energy is the free atom's and the empty sheet's, less that of the deepest minimum that counts, which needn't lie on the path. A height is over the sheet's middle plane, as that lies about the atom. The solid metal is bcc Cs.", "empty_sheet": {"cell": "B33N35", "unstrained_lattice_constant_A": 2.499, "faces_are_alike": true, "widest_straight_channel_radius_to_the_nuclei_A": 2.3, "buckling_A": 0.0, "cell_moment_muB": {"r²SCAN+rVV10": 0.0, "HSE06+rVV10": 0.0, "rev-vdW-DF2": 0.0, "RPBE": 0.0}, "highest_filled_and_lowest_empty_level_from_the_upper_vacuum_eV": {"r²SCAN+rVV10": [-5.93, -3.62], "HSE06+rVV10": [-6.51, -3.04]}, "about": "This is the lowest form that was found from starts near the plain cut. One whose atoms have hopped to other sites could be lower.", "largest_move_as_the_opening_relaxed_A": 0.48}, "free_atom_moment_muB": {"r²SCAN+rVV10": 1.0, "HSE06+rVV10": 1.0, "rev-vdW-DF2": 1.0, "RPBE": 1.0}, "outcome": "In r²SCAN+rVV10 the opening holds the atom 4.3 eV more tightly than the perfect sheet does, so getting away costs more than passing.", "energies": {"barrier_from_above_eV": {"r²SCAN+rVV10": 1.26, "HSE06+rVV10": 1.03, "rev-vdW-DF2": 1.71, "RPBE": 1.93}, "binding_energy_eV": {"r²SCAN+rVV10": 4.57, "HSE06+rVV10": 3.96, "rev-vdW-DF2": 3.69, "RPBE": 2.86}, "top_over_the_free_atom_eV": {"r²SCAN+rVV10": -3.31, "HSE06+rVV10": -2.93, "rev-vdW-DF2": -1.99, "RPBE": -0.93}, "deepest_minimum_over_the_solid_metal_eV": {"r²SCAN+rVV10": -3.79}, "top_over_the_solid_metal_eV": {"r²SCAN+rVV10": -2.54}, "deepest_minimum_over_an_adatom_on_the_perfect_sheet_eV": {"r²SCAN+rVV10": -4.29, "HSE06+rVV10": -3.68, "rev-vdW-DF2": -3.39, "RPBE": -2.96}, "top_over_an_adatom_on_the_perfect_sheet_eV": {"r²SCAN+rVV10": -3.03, "HSE06+rVV10": -2.65, "rev-vdW-DF2": -1.69, "RPBE": -1.03}}, "agreement": {"barrier_from_above": "The 4 functionals span 0.90 eV (71% of r²SCAN+rVV10's value), and agree on the sign.", "binding_energy": "The 4 functionals span 1.71 eV (37% of r²SCAN+rVV10's value), and agree on the sign.", "top_over_the_free_atom": "The 4 functionals span 2.38 eV (72% of r²SCAN+rVV10's value), and agree on the sign."}, "rates": {"about": "log₁₀ of the passages a second of an atom at the upper landing, by Arrhenius's law with an assumed, and not calculated, attempt frequency of 10¹³ per second. It leaves out getting away on the far side, and the atom's leaving by easier ways.", "at_100_C": {"r²SCAN+rVV10": -4.0, "HSE06+rVV10": -0.9, "rev-vdW-DF2": -10.1, "RPBE": -13.1, "spread_in_decades": 12.2}, "at_400_C": {"r²SCAN+rVV10": 3.6, "HSE06+rVV10": 5.3, "rev-vdW-DF2": 0.2, "RPBE": -1.4, "spread_in_decades": 6.7}}, "landing_from_above": {"height_A": 1.96, "nearest_neighbours_A": {"N": [3.12, 3.13, 3.16, 3.17, 3.19, 3.2], "B": [3.32, 3.44, 3.44]}, "guest_hirshfeld_moment_muB": 0.01, "guest_bader_charge_e": 0.89, "largest_move_of_a_sheet_atom_A": 0.52, "cell_moment_muB": {"r²SCAN+rVV10": 1.0, "HSE06+rVV10": 1.0, "rev-vdW-DF2": 1.0, "RPBE": 1.0}, "highest_filled_and_lowest_empty_level_from_the_upper_vacuum_eV": {"r²SCAN+rVV10": [-5.18, -4.74], "HSE06+rVV10": [-5.49, -4.3]}}, "top_of_the_path": {"height_A": 0.16, "nearest_neighbours_A": {"N": [2.6, 2.66, 2.69, 2.72, 2.78, 2.83], "B": [2.96, 2.97, 3.03]}, "guest_hirshfeld_moment_muB": 0.07, "guest_bader_charge_e": 0.95, "largest_move_of_a_sheet_atom_A": 0.94, "cell_moment_muB": {"r²SCAN+rVV10": 1.0, "HSE06+rVV10": 1.0, "rev-vdW-DF2": 1.0, "RPBE": 1.0}, "highest_filled_and_lowest_empty_level_from_the_upper_vacuum_eV": {"r²SCAN+rVV10": [-5.84, -4.96], "HSE06+rVV10": [-6.04, -4.74]}, "energy_of_bending_the_sheet_alone_eV": 0.61}, "path": {"about": "From above to below, in r²SCAN+rVV10. Energies count from the landing from above, and the images' include the smearing's entropy.", "steps": [{"minimum_eV": 0.0, "height_A": 1.96, "nearest_neighbours_A": {"N": [3.12, 3.13, 3.16, 3.17, 3.19, 3.2], "B": [3.32, 3.44, 3.44]}}, {"hop": "climbed", "top_eV": 1.26, "images_height_A": [1.96, 1.93, 1.87, 1.34, 0.16, -1.42, -1.89, -1.96], "images_eV": [0.0, -0.02, 0.11, 0.58, 1.26, 0.47, 0.03, 0.0], "images_cell_moment_muB": [1.0, 1.0, 1.0, 1.0, 1.0, 1.0, 1.0, 1.0]}, {"minimum_eV": 0.0, "height_A": -1.96, "nearest_neighbours_A": {"N": [3.12, 3.13, 3.16, 3.17, 3.19, 3.2], "B": [3.32, 3.44, 3.44]}}], "crosses_this_far_from_the_axis_A": 0.1, "higher_paths_tops_eV": [2.5]}, "structures": {"about": "Cartesian positions in Å, from r²SCAN+rVV10, of the guest and of 24 of the sheet's atoms about its way.", "cell": [[14.996, 0.0, 0.0], [-7.498, 12.987, 0.0], [0.0, 0.0, 14.0]], "empty": ["B -2.51 2.80 0.00", "N -1.40 1.83 0.00", "B 1.17 -3.57 0.00", "N 2.45 -4.28 0.00", "N 0.89 -2.13 0.00", "N 2.29 0.29 0.00", "B 0.00 2.41 0.00", "N 1.40 1.83 0.00", "N 0.00 4.07 0.00", "B 2.09 -1.20 0.00", "N 3.52 -2.03 0.00", "B 3.68 0.77 0.00", "N 4.93 0.02 0.00", "B 2.51 2.80 0.00", "N 3.78 2.18 0.00", "N 2.48 4.26 0.00", "N -3.52 -2.03 0.00", "B -3.68 0.77 0.00", "N -2.29 0.29 0.00", "N -3.78 2.18 0.00", "B -1.17 -3.57 0.00", "N 0.00 -4.37 0.00", "B -2.09 -1.20 0.00", "N -0.89 -2.12 0.00"], "landing_from_above": ["Cs 0.00 0.09 2.05", "B -2.51 2.86 0.01", "N -1.30 2.15 0.10", "B 1.24 -3.62 0.06", "N 2.50 -4.33 0.03", "N 1.30 -2.22 0.30", "N 2.52 0.05 0.14", "B 0.00 2.72 0.02", "N 1.29 2.15 0.08", "N 0.00 4.27 0.00", "B 2.43 -1.37 0.09", "N 3.72 -2.14 0.04", "B 3.74 0.75 0.02", "N 5.00 0.01 0.00", "B 2.51 2.86 0.00", "N 3.77 2.18 -0.03", "N 2.50 4.32 -0.02", "N -3.72 -2.14 0.04", "B -3.74 0.75 0.01", "N -2.52 0.06 0.10", "N -3.78 2.18 -0.02", "B -1.23 -3.62 0.05", "N 0.00 -4.34 -0.04", "B -2.42 -1.36 0.07", "N -1.30 -2.22 0.26"], "top_of_the_path": ["Cs 0.08 0.02 0.15", "B -2.54 2.91 -0.34", "N -1.27 2.36 -0.56", "B 1.24 -3.64 0.41", "N 2.52 -4.36 0.33", "N 1.39 -2.28 0.75", "N 2.70 -0.08 0.76", "B 0.02 2.93 -0.44", "N 1.26 2.28 -0.39", "N -0.01 4.39 -0.36", "B 2.56 -1.49 0.67", "N 3.81 -2.21 0.51", "B 3.78 0.75 0.36", "N 5.02 -0.01 0.29", "B 2.50 2.88 -0.11", "N 3.74 2.16 0.12", "N 2.50 4.34 -0.14", "N -3.79 -2.18 -0.24", "B -3.78 0.74 -0.33", "N -2.66 -0.08 -0.58", "N -3.77 2.17 -0.23", "B -1.25 -3.60 0.03", "N -0.01 -4.33 0.22", "B -2.51 -1.48 -0.31", "N -1.32 -2.21 -0.19"]}, "run_times": ["relaxation with r²SCAN+rVV10 in our DFT code (2 atoms): 4 s on 8 vCPUs (AMD EPYC).", "starting structures, relaxed by the learned potential PET-MAD-S 1.6 (68 atoms): 63 s on 4 vCPUs (AMD EPYC).", "r²SCAN+rVV10 relaxations in our DFT code, with searches for lower electronic states, 21 runs (68 to 69 atoms): 26 to 330 s each on 16 vCPUs (AMD EPYC).", "a search for resting places and paths, by the learned potential PET-MAD-S 1.6 (69 atoms): 518 s on 8 vCPUs (AMD EPYC).", "r²SCAN+rVV10 climbing elastic band in our DFT code, with a search for lower electronic states at its top, 2 runs (69 atoms): 3,069 to 3,698 s each on 16 vCPUs (Intel Xeon).", "single points in our DFT code, with searches for lower electronic states, by r²SCAN+rVV10, rev-vdW-DF2, RPBE, 4 runs (1 to 69 atoms): 53 to 376 s each on 16 vCPUs (AMD EPYC).", "HSE06+rVV10 single point in our DFT code, started from r²SCAN+rVV10's, with searches for lower electronic states, 2 runs (69 atoms): 39 to 80 s each on one H100.", "single points in our DFT code, with searches for lower electronic states, by r²SCAN+rVV10 (68 atoms): 112 s on 16 vCPUs (AMD EPYC).", "HSE06+rVV10 single point in our DFT code, started from r²SCAN+rVV10's, with searches for lower electronic states, 2 runs (1 to 68 atoms): 12 to 16 s each on one H200.", "r²SCAN+rVV10 relaxation of the solid metal in our DFT code (1 atoms): 27 s on 8 vCPUs (AMD EPYC)."]}